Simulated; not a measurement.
{"material": "amorphous SiO₂/largely crystalline HfO₂ with an oxide layer of 75% Ge and 25% Pa", "family": "dipole layers between amorphous silica and largely crystalline hafnia", "design": {"dopant": "Pa", "codopant": "Ge", "share": 75}, "added_cations_1e14_per_cm2": {"Ge": 5.44, "Pa": 1.81}, "method": "Learned potentials made this structure. NEP89 quenched the two films, and PET-MAD relaxed them, and then, with every mass set to 25 u, melted the middle of the stack at 5000 K, held it at 3200 K for 4.5 ps, cooled it to 1400 K in 9 ps and then to 100 K, and relaxed it. r²SCAN at 500 eV (PAW, Γ point, dipole correction) then relaxed it for up to 12 steps, towards 0.12 eV/Å. Atoms tagged 0 stayed where the potentials put them, and those tagged 2 moved as one body. The undoped stacks' and crystalline oxides' values were calculated beforehand in the DFT code, with the same PAW files. A threshold shift is the vacuum step of a blank, which is the same stack with a layer of HfO₂, less this stack's.", "check_against_measurements": "This method missed its check: for six elements, differences between mean shifts were 0.32 V off, where 0.25 was allowed and predicting no change gives 0.44. That supports a large change's direction, and not its size. The other quantities are unchecked. No measured shift was compared for Ge. No measured shift was compared for Pa.", "limits": "There is no silicon channel, gate metal or fixed charge, and the layer was put at the interface by hand. The potentials have no explicit long-range electrostatics. PET-MAD's energies favour large dipoles more than r²SCAN's do, so it probably exaggerates differences between layers. The slab's free faces can set its gap. The melt's height is fixed by an assumed volume for each oxide, which the added thickness mostly repeats.", "note": "This is one small glass. Its step scatters from glass to glass by 0.6 to 1.2 V, depending on the layer, so only the mean of many is a prediction. A state's shares are as the DFT code divides it among the atoms, and another division would give other shares.", "zero_of_the_shifts": "The blank only adds HfO₂ to HfO₂, which should shift nothing, yet its vacuum step lies 0.26 ± 0.05 V from that of the stack with no layer, for an unknown cause. So the zero of these shifts is unsure by about that much, and those from the blank were mostly more negative than the measured ones. This layer's mean shift is negative from the blank and positive from the stack with no layer, so the calculation doesn't show which way it moves a threshold.", "threshold_shift_of_all_cells_V": {"mean": -0.126, "standard_error": 0.066, "cells": 125, "mean_from_the_stack_with_no_layer": 0.135}, "r2SCAN": {"vacuum_step_hafnia_less_silica_eV": -2.992, "slab_gap_eV": 1.029, "highest_filled_state_shares": {"Si": 0.04, "O": 0.96, "Hf": 0.0, "Ge": 0.0, "Pa": 0.0}, "lowest_empty_state_shares": {"Si": 0.0, "O": 0.1, "Hf": 0.01, "Ge": 0.0, "Pa": 0.89}, "threshold_shift_V": 1.139, "largest_force_left_eV_per_angstrom": 0.117, "dopants": {"Ge": {"effective_coordination_number": 4.08, "oxygen_bond_angstrom": 1.774, "share_of_its_oxygens_on_Si": 0.4, "share_of_its_oxygens_on_Hf": 0.5}, "Pa": {"effective_coordination_number": 5.16, "oxygen_bond_angstrom": 2.196, "share_of_its_oxygens_on_Si": 0.08, "share_of_its_oxygens_on_Hf": 0.85}}, "Si_O_Si_bridges": 44, "oxygens_on_one_Si": 9, "O_O_bonds": 0}, "structure_from_the_learned_potentials": {"cell_angstrom": [10.5, 10.5, 29.0], "elements": "Si Si Si O O O O O Si O O O O O O O O O Si O Si O O O Si O O O O O Si O Si O O Si Si O Si Si Si O O O Si O O O Si O O Si O Si Si O O O O O O O O Si O O O Si Si O Si Si Hf O O Hf Hf O Hf O O O O O O Hf O Hf O Hf Hf O O Hf Hf O O O O Hf O O Hf O O O O Hf Hf Hf O Hf O O O O O Hf O O O O O Hf O Hf Hf O Hf O O O Hf O Hf O O O O O Hf O O O O O Ge Ge Ge Ge Pa O O O O O Ge O O O O O O O Ge O O Pa O", "tags": "1010001100100101101101001010101101011000111101100110110100011001010110001221222122211212222212121222111211211122111121211121212211112222212111211111111111111111111111111", "positions_angstrom": [[4.627, 8.123, 11.128], [5.356, 6.507, 5.711], [5.46, 1.65, 9.214], [4.18, 5.397, 5.55], [1.628, 4.806, 5.478], [1.114, 8.47, 7.645], [5.318, 3.049, 10.161], [4.712, 4.387, 12.5], [8.049, 5.33, 5.922], [6.78, 2.412, 8.375], [2.926, 0.579, 12.34], [6.089, 2.103, 5.859], [2.906, 4.525, 7.774], [2.93, 2.926, 11.23], [0.042, 10.028, 5.846], [8.061, 2.809, 10.923], [5.12, 6.825, 11.924], [6.75, 5.894, 5.117], [2.803, 5.638, 8.995], [5.032, 9.375, 12.077], [1.043, 8.726, 6.053], [5.344, 8.119, 9.688], [2.514, 9.02, 5.493], [9.442, 9.755, 8.179], [0.228, 1.659, 9.4], [4.476, 9.098, 7.397], [3.025, 8.063, 11.099], [7.927, 3.803, 6.431], [1.537, 1.047, 10.091], [8.487, 1.21, 6.628], [9.19, 3.904, 10.532], [0.047, 5.301, 14.192], [0.017, 8.71, 8.803], [8.348, 3.677, 14.165], [3.513, 2.834, 5.837], [2.911, 1.336, 10.875], [7.977, 1.198, 10.658], [0.571, 7.324, 5.392], [4.574, 1.642, 6.21], [4.758, 7.742, 8.231], [4.244, 3.846, 11.003], [9.423, 0.889, 10.001], [4.209, 0.834, 10.119], [6.356, 6.18, 20.263], [0.358, 5.767, 5.831], [0.02, 3.196, 9.891], [0.796, 8.84, 10.206], [5.62, 6.753, 7.293], [9.351, 6.058, 8.357], [1.508, 6.183, 9.894], [8.788, 4.988, 9.422], [4.083, 9.208, 5.816], [3.812, 5.157, 10.157], [9.12, 4.96, 13.476], [9.804, 0.37, 7.05], [9.591, 7.423, 9.127], [4.896, 7.964, 5.092], [0.142, 5.61, 7.452], [4.504, 1.344, 7.815], [6.629, 0.665, 9.989], [2.934, 6.076, 13.558], [0.369, 1.413, 7.755], [4.37, 0.25, 5.392], [4.475, 5.89, 13.057], [9.456, 5.36, 5.096], [9.99, 9.844, 16.524], [3.315, 7.041, 8.397], [1.519, 7.533, 10.856], [4.181, 10.38, 13.034], [8.207, 6.273, 7.243], [3.06, 4.377, 6.151], [7.349, 2.369, 6.839], [6.599, 7.307, 18.58], [9.947, 5.102, 23.852], [6.45, 7.909, 23.908], [8.313, 9.97, 19.679], [1.2, 9.06, 23.477], [9.949, 10.352, 23.853], [8.198, 3.81, 23.481], [4.294, 4.589, 15.672], [1.199, 7.59, 22.086], [1.197, 5.066, 21.894], [2.948, 5.102, 23.848], [7.095, 8.996, 14.215], [8.097, 6.031, 18.314], [2.949, 1.227, 22.378], [7.976, 8.698, 18.005], [8.201, 9.059, 23.481], [6.446, 2.66, 23.908], [6.448, 1.223, 22.383], [1.198, 3.81, 23.476], [8.196, 2.339, 22.094], [1.976, 9.02, 17.681], [2.95, 6.476, 22.378], [8.323, 4.797, 19.812], [4.707, 10.316, 21.895], [6.568, 8.861, 20.043], [2.95, 7.912, 23.903], [4.704, 5.067, 21.896], [4.699, 3.81, 23.478], [8.022, 6.172, 13.593], [3.012, 6.197, 20.189], [1.258, 10.082, 19.748], [8.199, 7.589, 22.092], [8.212, 3.22, 18.445], [10.072, 3.643, 19.946], [8.198, 5.063, 21.898], [3.076, 7.421, 18.534], [7.992, 9.76, 16.283], [2.884, 2.209, 18.62], [4.701, 7.591, 22.09], [9.946, 1.224, 22.381], [3.005, 3.689, 19.987], [4.595, 0.744, 18.327], [0.794, 7.234, 12.281], [4.768, 6.018, 18.12], [8.198, 10.314, 21.898], [6.552, 2.157, 18.636], [6.448, 5.1, 23.855], [10.153, 8.946, 19.319], [1.281, 6.406, 18.163], [2.944, 0.984, 20.26], [1.197, 10.316, 21.894], [10.093, 2.289, 18.393], [9.952, 7.912, 23.904], [4.799, 9.946, 19.88], [4.702, 9.06, 23.479], [1.196, 2.339, 22.087], [1.138, 4.953, 19.74], [2.963, 8.896, 20.005], [6.485, 0.906, 20.216], [9.982, 6.098, 20.292], [6.45, 6.474, 22.382], [4.699, 2.341, 22.089], [9.948, 6.475, 22.38], [6.449, 10.35, 23.857], [2.95, 10.353, 23.847], [6.388, 3.635, 20.035], [2.947, 2.662, 23.902], [7.99, 0.685, 18.025], [4.73, 4.768, 19.828], [9.896, 0.906, 20.119], [9.949, 2.662, 23.906], [5.43, 0.869, 13.518], [9.598, 2.431, 16.395], [3.564, 1.817, 16.23], [7.243, 7.228, 14.728], [8.195, 2.535, 15.446], [4.782, 6.242, 16.117], [7.004, 0.108, 13.424], [3.952, 9.902, 16.443], [3.554, 7.439, 16.355], [5.403, 6.44, 14.337], [4.8, 8.622, 18.25], [8.653, 7.833, 15.69], [7.947, 0.874, 14.805], [1.249, 6.559, 13.825], [6.411, 6.959, 16.373], [1.029, 7.564, 15.23], [1.273, 0.966, 18.276], [6.54, 2.679, 16.292], [3.62, 9.664, 14.384], [4.752, 3.291, 18.093], [8.052, 0.387, 12.114], [4.773, 3.057, 16.291], [1.285, 3.486, 18.166], [5.899, 10.081, 16.233], [0.039, 7.972, 17.093], [9.454, 4.681, 11.934]]}, "structure_after_r2SCAN": {"cell_angstrom": [10.5, 10.5, 29.0], "elements": "Si Si Si O O O O O Si O O O O O O O O O Si O Si O O O Si O O O O O Si O Si O O Si Si O Si Si Si O O O Si O O O Si O O Si O Si Si O O O O O O O O Si O O O Si Si O Si Si Hf O O Hf Hf O Hf O O O O O O Hf O Hf O Hf Hf O O Hf Hf O O O O Hf O O Hf O O O O Hf Hf Hf O Hf O O O O O Hf O O O O O Hf O Hf Hf O Hf O O O Hf O Hf O O O O O Hf O O O O O Ge Ge Ge Ge Pa O O O O O Ge O O O O O O O Ge O O Pa O", "tags": "1010001100100101101101001010101101011000111101100110110100011001010110001221222122211212222212121222111211211122111121211121212211112222212111211111111111111111111111111", "positions_angstrom": [[4.728, 8.112, 11.102], [5.356, 6.507, 5.711], [5.498, 1.615, 9.196], [4.18, 5.397, 5.55], [1.628, 4.806, 5.478], [1.114, 8.47, 7.645], [5.357, 3.001, 10.145], [4.903, 4.338, 12.435], [8.049, 5.33, 5.922], [6.78, 2.412, 8.375], [3.104, 0.544, 12.398], [6.089, 2.103, 5.859], [2.906, 4.525, 7.774], [3.017, 2.878, 11.294], [0.042, 10.028, 5.846], [8.168, 2.793, 10.898], [5.269, 6.811, 11.864], [6.75, 5.894, 5.117], [2.827, 5.626, 8.996], [5.192, 9.341, 12.06], [1.043, 8.726, 6.053], [5.406, 8.121, 9.654], [2.514, 9.02, 5.493], [9.442, 9.755, 8.179], [0.324, 1.628, 9.389], [4.476, 9.098, 7.397], [3.124, 8.071, 11.096], [7.927, 3.803, 6.431], [1.622, 1.023, 10.123], [8.487, 1.21, 6.628], [9.315, 3.863, 10.481], [0.379, 5.142, 14.137], [0.017, 8.71, 8.803], [8.718, 3.537, 14.161], [3.513, 2.834, 5.837], [3.004, 1.292, 10.909], [8.063, 1.185, 10.614], [0.571, 7.324, 5.392], [4.574, 1.642, 6.21], [4.758, 7.742, 8.231], [4.307, 3.813, 10.984], [9.523, 0.868, 9.995], [4.28, 0.78, 10.131], [6.947, 5.869, 20.137], [0.358, 5.767, 5.831], [0.125, 3.177, 9.805], [0.824, 8.809, 10.212], [5.62, 6.753, 7.293], [9.351, 6.058, 8.357], [1.554, 6.178, 9.928], [8.841, 4.982, 9.445], [4.083, 9.208, 5.816], [3.83, 5.119, 10.159], [9.458, 4.807, 13.417], [9.804, 0.37, 7.05], [9.59, 7.425, 9.129], [4.896, 7.964, 5.092], [0.142, 5.61, 7.452], [4.504, 1.344, 7.815], [6.707, 0.649, 9.967], [3.216, 6.016, 13.576], [0.369, 1.413, 7.755], [4.37, 0.25, 5.392], [4.726, 5.834, 12.996], [9.456, 5.36, 5.096], [10.492, 9.56, 16.547], [3.315, 7.041, 8.397], [1.61, 7.541, 10.856], [4.387, 10.345, 13.04], [8.207, 6.273, 7.243], [3.06, 4.377, 6.151], [7.349, 2.369, 6.839], [7.16, 7.026, 18.458], [10.537, 4.753, 23.761], [7.04, 7.56, 23.816], [8.856, 9.687, 19.588], [1.79, 8.711, 23.385], [10.539, 10.003, 23.762], [8.788, 3.46, 23.39], [4.828, 4.337, 15.588], [1.789, 7.241, 21.995], [1.787, 4.716, 21.803], [3.537, 4.753, 23.756], [7.463, 8.826, 14.052], [8.731, 5.808, 18.205], [3.539, 0.877, 22.286], [8.542, 8.428, 17.897], [8.791, 8.71, 23.389], [7.036, 2.31, 23.817], [7.038, 0.874, 22.292], [1.788, 3.461, 23.384], [8.786, 1.989, 22.003], [2.447, 8.723, 17.709], [3.539, 6.127, 22.286], [8.889, 4.518, 19.704], [5.297, 9.966, 21.804], [7.138, 8.544, 19.941], [3.54, 7.563, 23.812], [5.294, 4.717, 21.805], [5.289, 3.46, 23.387], [8.357, 6.01, 13.499], [3.6, 5.88, 20.113], [1.842, 9.776, 19.63], [8.789, 7.24, 22.0], [8.769, 2.946, 18.36], [10.635, 3.336, 19.835], [8.788, 4.714, 21.806], [3.591, 7.128, 18.478], [8.509, 9.588, 16.175], [3.443, 1.93, 18.53], [5.291, 7.241, 21.998], [10.536, 0.874, 22.289], [3.564, 3.385, 19.906], [5.166, 0.469, 18.256], [0.992, 7.241, 12.35], [5.295, 5.75, 18.027], [8.788, 9.964, 21.807], [7.1, 1.888, 18.564], [7.038, 4.751, 23.764], [10.689, 8.63, 19.28], [1.812, 6.128, 18.135], [3.508, 0.661, 20.16], [1.787, 9.966, 21.802], [10.656, 2.002, 18.27], [10.542, 7.562, 23.812], [5.369, 9.643, 19.787], [5.292, 8.711, 23.387], [1.786, 1.99, 21.995], [1.708, 4.64, 19.643], [3.536, 8.582, 19.973], [7.075, 0.59, 20.131], [10.553, 5.777, 20.213], [7.04, 6.124, 22.29], [5.289, 1.991, 21.997], [10.538, 6.126, 22.288], [7.039, 10.001, 23.765], [3.54, 10.003, 23.755], [6.948, 3.334, 19.968], [3.537, 2.313, 23.81], [8.498, 0.41, 17.933], [5.293, 4.476, 19.727], [10.463, 0.601, 20.003], [10.539, 2.312, 23.814], [5.684, 0.759, 13.576], [10.082, 2.128, 16.285], [4.074, 1.575, 16.234], [7.644, 7.104, 14.617], [8.664, 2.32, 15.364], [5.254, 6.007, 16.014], [7.242, -0.038, 13.382], [4.408, 9.628, 16.415], [4.044, 7.227, 16.306], [5.736, 6.32, 14.244], [5.327, 8.34, 18.183], [9.075, 7.705, 15.542], [8.324, 0.674, 14.719], [1.53, 6.444, 13.8], [6.906, 6.663, 16.267], [1.37, 7.3, 15.322], [1.849, 0.692, 18.174], [7.045, 2.432, 16.268], [3.904, 9.576, 14.411], [5.302, 3.037, 18.034], [8.198, 0.346, 12.048], [5.289, 2.815, 16.228], [1.844, 3.206, 18.054], [6.359, 9.73, 16.172], [0.403, 7.667, 17.142], [9.758, 4.54, 11.883]]}, "run_times": ["melt and quench of 2 cells with the learned potential PET-MAD, 64 runs (169 atoms): 3,075 to 6,263 s each on 4 vCPUs (AMD EPYC, Intel Xeon).", "r²SCAN relaxation, 128 runs (169 atoms): 196 to 2,552 s each on 16 vCPUs (AMD EPYC, Intel Xeon).", "HSE06 single point, 4 runs (169 atoms): 433 to 587 s each on 16 vCPUs (AMD EPYC)."]}